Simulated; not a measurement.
{"formula": "Ca2CoB10", "space_group": "Pbam", "property": "plasma frequency and Fermi velocity", "method": {"name": "r²SCAN", "program": "The DFT code and BoltzTraP2 26.3.1", "known_error": "In our tests on 28 metals, its plasma frequencies missed the measured ones by 13% in the median and were mostly too high, most of all in the magnets Fe and FeSn, at 1.7 and 2.6 times the measured."}, "notes": ["BoltzTraP2 interpolated the bands from 200 irreducible k-points. The sums over the Fermi surface are at 300 K, without spin–orbit coupling. The plasma frequency is Drude's, unscreened. All electrons are taken to have one mean free path λ, which isn't calculated. Correlations that make electrons heavier are left out.", "These are the figures of the magnetic order that is given, and can change much with that order.", "The remaining notes are on the crystal's structure and ground state.", "r²SCAN puts the magnetic metals Cr, Fe and Co too low in energy beside many of their compounds, so one that has been made can seem unstable, most of all where that element is among its competing phases.", "r²SCAN can give a metal moments that are too large, or that the real one lacks, and can choose the wrong order."], "caution": "Some of these results are doubtful; see the notes after them.", "values": {"plasma_frequency_eV": 0.7, "rms_fermi_velocity_1e5_m_per_s": 2.05, "resistivity_times_mean_free_path_1e-16_ohm_m2": 289, "lowest_plasma_frequency_eV": 0.57, "highest_plasma_frequency_eV": 0.86, "resistivity_times_mean_free_path_along_best_axis_1e-16_ohm_m2": 202, "resistivity_times_mean_free_path_along_worst_axis_1e-16_ohm_m2": 394}, "structure": {"cell": {"a": 5.59, "b": 11.144, "c": 4.176}, "sites": [["Ca", "4g", 0.1896, 0.3628, 0], ["Co", "2b", 0, 0, 0.5], ["B", "4h", 0.0245, 0.1853, 0.5], ["B", "4h", 0.1289, 0.541, 0.5], ["B", "4h", 0.1661, 0.6982, 0.5], ["B", "8i", 0.1963, 0.1123, 0.2023]], "relaxed_in": "r²SCAN", "starting_structure": "a calculated one from the Alexandria database"}, "ground_state": {"method": "r²SCAN", "program": "dft", "energy_above_hull_meV_per_atom": 19, "magnetic_order": "antiferromagnetic"}, "notes_on_the_results": {"notes": ["The plasma frequency is 0.86 eV along c, 0.62 along b and 0.57 along a, with a root mean square of 0.70. On their own k-mesh, these sums have 0.044 states per eV and atom at the Fermi level.", "The resistivity times λ is 202 × 10⁻¹⁶ Ω m² along c, 346 along b and 394 along a, with a harmonic mean of 289.", "In this method it has few carriers, whose number rests on a slight overlap of the bands, so these figures are only rough."]}, "run_times": {"this_property": ["r²SCAN single point with band energies, 5 runs (52 atoms, 192 k-points, spin-polarised): from 1.8 min (bands at 32 k-points) to 7.5 min (bands at 320 k-points) on 16 vCPUs (AMD EPYC), summing to 24 min.", "BoltzTraP2, band interpolation and Boltzmann transport, 3 runs (52 atoms): from 3 s (14 bands, 32 irreducible k-points) to 3 s (16 bands, 200 irreducible k-points) on 4 vCPUs (Intel Xeon), summing to 9 s.", "Together these used 6.3 vCPU-hours."]}}